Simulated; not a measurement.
{"series": "Sc(MeCp)3* → Sc(cyclo[C(CH2)CHCHCHCH])(MeCp)2* + H* (MeCp is methylcyclopentadienyl, C6H7), on the clean faces of conductors", "what_changes": "the face", "about": "These values are gathered from the members' own records, and the series may have further members that aren't given here. A pair of members is compared in the methods that have both. The methods disagree on it if two put it in opposite orders, each by more than any stated margin, and it's otherwise too close to tell if one is within that margin. Signs are counted likewise. A percentage is null where the mean size is within the margin. Agreement between methods doesn't show that they're right.", "quantities": [{"quantity": "the reaction's energy, in eV", "methods_and_checks": ["Plane-wave PAW DFT. rev-vdW-DF2 made the structures and vibrations, from starts that learned potentials proposed, and r²SCAN+rVV10, optB88-vdW and RPBE are single points on those structures. optB88-vdW is close kin to rev-vdW-DF2, so their agreement shows little, and RPBE has no dispersion, so it binds large fragments too weakly. A star marks what is adsorbed. Each fragment is alone in its cell on a clean face, where a film that grows is crowded and rough. Energies are electronic, with no zero-point energy unless they say so. Against 9 binding energies of H, O and small molecules on Ru, Rh and Ir, derived from measurements, the mean absolute error was 0.33 eV (29% of the mean size) in rev-vdW-DF2, 0.49 (43%) in r²SCAN+rVV10, 0.33 (29%) in optB88-vdW and 0.29 (25%) in RPBE. In rev-vdW-DF2, all of them were too strong. RPBE's error is mostly that of NH₃ and two alkanes, which it binds too weakly or not at all. In rev-vdW-DF2, 7 differences between them of over 0.2 eV (0.61 on average) were 25% off, and 100% had the right sign. So rev-vdW-DF2 missed our pass mark (0.2 eV and 25%, with differences under 50% off and 85% right in sign). Trends between faces are barely tested. No measured case had a halogen, a precursor or a large ligand, or was on Mo or a compound. In all 26 whole reactions that were checked against tabulated enthalpies (of metal halides, carbonyls and RuO₄), all four methods put the way from the gaseous precursor to the film too far uphill, by a mean 1.6 to 1.9 eV a molecule (47% to 57% of the mean size). Their spread doesn't show this error, and how it's shared among the steps is unknown."], "members": [{"member": "Al₃Sc(111)", "note": "Sc(MeCp)3* is taken as it lands from the gas, with no full bond from its Sc to the slab. A form with one may be much lower, and may be the one in which it lands on another face. Sc(cyclo[C(CH2)CHCHCHCH])(MeCp)2* is 0.13 eV higher in rev-vdW-DF2 in the lowest pose found with no bond past the usual limit. Sc(cyclo[C(CH2)CHCHCHCH])(MeCp)2* has a ring that lies on the slab, and holds its Sc by only one carbon, so it's well on the way to splitting.", "rev-vdW-DF2": -0.34, "r²SCAN+rVV10": -0.32, "optB88-vdW": -0.29, "RPBE": 0.68}, {"member": "ScSi(010)", "note": "Sc(MeCp)3* is taken as it lands from the gas, with no full bond from its Sc to the slab. A form with one may be much lower, and may be the one in which it lands on another face. Sc(cyclo[C(CH2)CHCHCHCH])(MeCp)2* has a ring that lies on the slab, and holds its Sc by only one carbon, so it's well on the way to splitting.", "rev-vdW-DF2": -1.11, "r²SCAN+rVV10": -1.12, "optB88-vdW": -1.14, "RPBE": -0.58}], "agreement": {"margin": 0.05, "all methods but RPBE": {"on_each_member's_sign": {"agree": 2, "disagree": 0}, "on_each_pair's_order": {"agree": 1, "disagree": 0}}, "all methods": {"on_each_member's_sign": {"agree": 1, "disagree": 1}, "on_each_pair's_order": {"agree": 1, "disagree": 0}}, "r²SCAN+rVV10 against rev-vdW-DF2": {"on_each_member's_sign": {"agree": 2, "disagree": 0}, "on_each_pair's_order": {"agree": 1, "disagree": 0}, "mean_difference": 0.005, "mean_absolute_difference_as_percent_of_the_mean_size": 2.1, "mean_absolute_difference_in_changes_between_members_as_percent_of_their_mean_size": 3.9}, "optB88-vdW against rev-vdW-DF2": {"on_each_member's_sign": {"agree": 2, "disagree": 0}, "on_each_pair's_order": {"agree": 1, "disagree": 0}, "mean_difference": 0.01, "mean_absolute_difference_as_percent_of_the_mean_size": 5.5, "mean_absolute_difference_in_changes_between_members_as_percent_of_their_mean_size": 10.4}, "RPBE against rev-vdW-DF2": {"on_each_member's_sign": {"agree": 1, "disagree": 1}, "on_each_pair's_order": {"agree": 1, "disagree": 0}, "mean_difference": 0.775, "mean_absolute_difference_as_percent_of_the_mean_size": 106.9, "mean_absolute_difference_in_changes_between_members_as_percent_of_their_mean_size": 63.6}}}, {"quantity": "the barrier, as the rise from the reactants to the highest of them, the top and the products, in eV", "methods_and_checks": ["Plane-wave PAW DFT. rev-vdW-DF2 made the structures and vibrations, from starts that learned potentials proposed, and r²SCAN+rVV10, optB88-vdW and RPBE are single points on those structures. optB88-vdW is close kin to rev-vdW-DF2, so their agreement shows little, and RPBE has no dispersion, so it binds large fragments too weakly. A star marks what is adsorbed. Each fragment is alone in its cell on a clean face, where a film that grows is crowded and rough. Energies are electronic, with no zero-point energy unless they say so. Against 15 barriers of small molecules on Ru, Rh, Ir and NiAl, derived from measurements (three are those of functionals that match molecular beams, one of them RPBE), the mean absolute error was 0.41 eV (46% of the mean size) in rev-vdW-DF2, 0.50 (55%) in r²SCAN+rVV10, 0.35 (39%) in optB88-vdW and 0.16 (18%) in RPBE. On average rev-vdW-DF2 put the 7 from the gas 0.56 eV (77%) too low, the 5 splittings on the surface 0.29 eV (31%) too low and the 3 recombinations 0.28 eV (22%) too high. In rev-vdW-DF2, 29 differences between them of over 0.2 eV (0.87 on average) were 58% off, and 86% had the right sign. So rev-vdW-DF2 missed our pass mark (0.2 eV and 25%, with differences under 50% off and 85% right in sign). RPBE met it. Trends between faces are barely tested. No measured case had a halogen, a precursor or a large ligand, or was on Mo or a silicide. In all 26 whole reactions that were checked against tabulated enthalpies (of metal halides, carbonyls and RuO₄), all four methods put the way from the gaseous precursor to the film too far uphill, by a mean 1.6 to 1.9 eV a molecule (47% to 57% of the mean size). Their spread doesn't show this error, and how it's shared among the steps is unknown."], "members": [{"member": "Al₃Sc(111)", "note": "Sc(MeCp)3* is taken as it lands from the gas, with no full bond from its Sc to the slab. A form with one may be much lower, and may be the one in which it lands on another face. Sc(cyclo[C(CH2)CHCHCHCH])(MeCp)2* is 0.13 eV higher in rev-vdW-DF2 in the lowest pose found with no bond past the usual limit. Sc(cyclo[C(CH2)CHCHCHCH])(MeCp)2* has a ring that lies on the slab, and holds its Sc by only one carbon, so it's well on the way to splitting.", "rev-vdW-DF2": 1.21, "r²SCAN+rVV10": 1.26, "optB88-vdW": 1.23, "RPBE": 1.27}, {"member": "ScSi(010)", "note": "Sc(MeCp)3* is taken as it lands from the gas, with no full bond from its Sc to the slab. A form with one may be much lower, and may be the one in which it lands on another face. Sc(cyclo[C(CH2)CHCHCHCH])(MeCp)2* has a ring that lies on the slab, and holds its Sc by only one carbon, so it's well on the way to splitting.", "rev-vdW-DF2": 0.87, "r²SCAN+rVV10": 0.96, "optB88-vdW": 0.93, "RPBE": 1.0}], "agreement": {"margin": 0.05, "all methods but RPBE": {"on_each_member's_sign": {"agree": 2, "disagree": 0}, "on_each_pair's_order": {"agree": 1, "disagree": 0}}, "all methods": {"on_each_member's_sign": {"agree": 2, "disagree": 0}, "on_each_pair's_order": {"agree": 1, "disagree": 0}}, "r²SCAN+rVV10 against rev-vdW-DF2": {"on_each_member's_sign": {"agree": 2, "disagree": 0}, "on_each_pair's_order": {"agree": 1, "disagree": 0}, "mean_difference": 0.07, "mean_absolute_difference_as_percent_of_the_mean_size": 6.7, "mean_absolute_difference_in_changes_between_members_as_percent_of_their_mean_size": 11.8}, "optB88-vdW against rev-vdW-DF2": {"on_each_member's_sign": {"agree": 2, "disagree": 0}, "on_each_pair's_order": {"agree": 1, "disagree": 0}, "mean_difference": 0.04, "mean_absolute_difference_as_percent_of_the_mean_size": 3.8, "mean_absolute_difference_in_changes_between_members_as_percent_of_their_mean_size": 11.8}, "RPBE against rev-vdW-DF2": {"on_each_member's_sign": {"agree": 2, "disagree": 0}, "on_each_pair's_order": {"agree": 1, "disagree": 0}, "mean_difference": 0.095, "mean_absolute_difference_as_percent_of_the_mean_size": 9.1, "mean_absolute_difference_in_changes_between_members_as_percent_of_their_mean_size": 20.6}}}]}